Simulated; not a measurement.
{"formula": "NiFe5O8", "space_group": "C2/m", "property": "magnetic ordering temperature, exchange couplings and magnons", "method": {"name": "r²SCAN linear response, with a classical Monte Carlo", "program": "The DFT code and UppASD 6.0.2", "known_error": "On insulators it came within a fifth of the measured ordering temperature for 10 of 16 in our first test, but within a quarter for only 3 of 11 in a second, where it gave 0.5 to 5 times the measured one."}, "notes": ["The spins are turned slightly, with all the electrons free to relax, and the energy is mapped on E = −Σ J e·e over pairs of unit vectors, so a positive J favours parallel spins.", "The response is on a k-mesh of 600 points, with 152 empty bands and a smearing of 0.1 eV.", "The response leaves out the U with which the crystal was relaxed.", "The Curie–Weiss temperature is much rougher than an ordering temperature, and can have the wrong sign where couplings compete.", "An element's sites are numbered as they come in the structure.", "The remaining notes are on the crystal's structure and ground state.", "In our tests on oxides, the gap in r²SCAN with a U missed measured ones by 0.5 eV on average, and was about as often too wide as too narrow.", "r²SCAN+U can choose the wrong magnetic order, or give one to a crystal that really has none.", "With a U, an order of the d orbitals can distort a crystal far more than it really does."], "structure": {"cell": {"a": 10.283, "b": 5.962, "c": 5.895, "beta": 124.98}, "sites": [["Ni", "2a", 0, 0, 0], ["Fe", "2c", 0, 0, 0.5], ["Fe", "4f", 0.25, 0.25, 0.5], ["Fe", "4i", 0.38, 0, 0.1292], ["O", "4i", 0.2468, 0, 0.2603], ["O", "4i", 0.2522, 0, 0.7374], ["O", "8j", 0.0107, 0.244, 0.2602]], "relaxed_in": "r²SCAN+U (U = 2.4 eV on Ni and 2.5 eV on Fe)", "starting_structure": "a calculated one from the Materials Project"}, "values": {"curie_temperature_K": null}, "ground_state": {"method": "r²SCAN+U", "program": "dft", "energy_above_hull_meV_per_atom": 0, "magnetic_order": "ferrimagnetic"}, "notes_on_the_results": {"notes": ["Since this calculation closes the gap, none of the figures below is given as a value.", "In this calculation it is a metal, although the ground state has a gap, so what follows are a metal's couplings and may be far from the insulator's. Its spins are Ni 1.87, Fe3 4.55, Fe2 4.48 and Fe1 4.25 μB, with what they induce around them.", "The chief couplings in meV, each with the first atom's number of such neighbours and how their spins lie: Ni–Fe1 +6.4 (2 at 2.95 Å, parallel); Fe2–Fe1 +19.5 (2 at 2.97 Å, parallel); Ni–Fe2 +4.5 (4 at 2.97 Å, parallel); Fe2–Fe2 +20.4 (2 at 2.98 Å, parallel); Fe3–Fe2 −41.9 (2 at 3.46 Å, opposed), −33.8 (4 at 3.48 Å, opposed); Ni–Fe3 −19.4 (4 at 3.47 Å, opposed); Fe3–Fe1 −31.1 (2 at 3.48 Å, opposed), −22.5 (1 at 3.52 Å, opposed). They are chosen by strength, number and nearness, and the strongest left out is Ni–Fe3 −18.8 (2 at 3.53 Å, opposed).", "All of one atom's couplings add up to: Ni +137, Fe3 +354, Fe2 +301, Fe1 +245 meV. In such a sum each counts as positive where it favours this order. The model fades them out between 7 and 14 Å, and each sum is of the faded ones, though the chief couplings are given whole. In the model, parallel spins lie 239 meV per spin above this order, with the structure held.", "In the model this order is stable against every small turn, so no spiral, canting or other order lies lower.", "In a classical Monte Carlo (UppASD) it orders at 892 K, against 1150 K in mean field. The Curie–Weiss temperature is −818 K. In a ferrimagnet the Curie–Weiss temperature describes only the susceptibility far above the transition, and says little about the transition itself.", "Magnons, by UppASD's linear spin-wave theory without anisotropy: their band is 163 meV wide, and the stiffness D of ħω = Dq² is 1020 meV Å². That is an exchange stiffness A of 17 pJ/m. The higher magnons would be broadened by the electrons' spin flips.", "The remaining notes are on the crystal's structure and ground state.", "The crystal's relaxation began in space group R-3m with 14 atoms in the primitive cell, and didn't keep that symmetry."]}, "run_times": {"this_property": ["r²SCAN single point (14 atoms, 5×5×5 k-mesh, spin-polarised, light settings): 48 s on 4 vCPUs (AMD EPYC).", "r²SCAN single point with exchange couplings (14 atoms, 600 k-points, spin-polarised): 2.1 h on 16 vCPUs (AMD EPYC).", "UppASD, classical Heisenberg Monte Carlo temperature scan with the model's ground state and spin waves (6 spins and 1,434 couplings per cell, supercells of some thousands of spins): 29 s on 16 vCPUs (AMD EPYC).", "Together these used 34 vCPU-hours."]}}